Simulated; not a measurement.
{"formula": "Gd3WB7", "space_group": "Cmcm", "property": "electric field gradients and quadrupole couplings", "method": {"name": "r²SCAN", "program": "dft", "known_error": "In our tests on 74 crystals, none a known magnet or with a U, 83 quadrupole couplings lay typically 10% from the measured ones, but small ones can be far off, and in four salts with nearly degenerate d orbitals Fe's Mössbauer splittings were mostly 1.6 to 3 times too large."}, "notes": ["The gradients are for atoms at rest. Vzz is the tensor's principal value of largest size. A coupling is the size of eQVzz/h, for the isotope's tabulated quadrupole moment Q (Stone, IAEA, INDC(NDS)-0833, 2021). A site's number counts its element's sites in the structure's order.", "Spin–orbit coupling is left out, which can move the gradients at and beside Gd and W. In our tests it moved some heavy elements' by next to nothing, and Bi's in Bi₂Se₃ by over half.", "The gradient at Gd1 and Gd2 is less sure than the known error says: in our tests on three metals, Gd's was 0.4 to 1.6 times the measured one.", "We haven't compared a gradient at W with measurement, so the known error doesn't cover it.", "The gradients are those of the magnetic state, whose order, uneven filling of the orbitals or slight distortion can give a site a gradient or an asymmetry that the structure's symmetry forbids. Where it makes a site's atoms differ, the largest is given. An NQR line leaves out the hyperfine field of that order, which would split it.", "The remaining notes are on the crystal's structure and ground state.", "r²SCAN can choose the wrong magnetic order in a metal."], "caution": "Some of these results are doubtful; see the notes after them.", "values": {"sites": {"Gd1": {"Vzz_1e21_V_per_m2": 11.7, "asymmetry": 0.83, "isotope": "155Gd", "quadrupole_coupling_size_MHz": 361, "highest_NQR_line_MHz": 200}, "Gd2": {"Vzz_1e21_V_per_m2": -8.26, "asymmetry": 0.93, "isotope": "155Gd", "quadrupole_coupling_size_MHz": 254, "highest_NQR_line_MHz": 144}, "W": {"Vzz_1e21_V_per_m2": 21.6, "asymmetry": 0.02}, "B1": {"Vzz_1e21_V_per_m2": 0.08, "asymmetry": 0.44, "Vzz_axis": "along c", "isotope": "11B", "quadrupole_coupling_size_MHz": 0.076, "highest_NQR_line_MHz": 0.039}, "B2": {"Vzz_1e21_V_per_m2": 0.37, "asymmetry": 0.06, "Vzz_axis": "along a", "isotope": "11B", "quadrupole_coupling_size_MHz": 0.367, "highest_NQR_line_MHz": 0.184}, "B3": {"Vzz_1e21_V_per_m2": 0.55, "asymmetry": 0.59, "Vzz_axis": "at 86° to its shortest bond (to B)", "isotope": "11B", "quadrupole_coupling_size_MHz": 0.543, "highest_NQR_line_MHz": 0.287}, "B4": {"Vzz_1e21_V_per_m2": 0.3, "asymmetry": 0.43, "Vzz_axis": "towards a neighbouring B", "isotope": "11B", "quadrupole_coupling_size_MHz": 0.299, "highest_NQR_line_MHz": 0.154}}}, "structure": {"cell": {"a": 3.479, "b": 16.181, "c": 9.542}, "sites": [["Gd", "4c", 0, 0.2453, 0.25], ["Gd", "8f", 0, 0.1063, 0.5625], ["W", "4c", 0, 0.0551, 0.25], ["B", "4c", 0, 0.4603, 0.25], ["B", "8f", 0, 0.273, 0.532], ["B", "8f", 0, 0.3648, 0.6469], ["B", "8f", 0, 0.4785, 0.5929]], "relaxed_in": "r²SCAN", "starting_structure": "a calculated one from the Materials Project"}, "ground_state": {"method": "r²SCAN", "program": "dft", "energy_above_hull_meV_per_atom": 10, "magnetic_order": "antiferromagnetic"}, "notes_on_the_results": {"notes": ["By Löwdin's projections, B2's p orbital along the axis of Vzz holds 0.79 electrons, and the two across it 0.86 each on average; B3's p orbital along the axis of Vzz holds 0.78 electrons, and the two across it 0.87 each on average; B4's p orbital along the axis of Vzz holds 0.81 electrons, and the two across it 0.87 each on average. These counts move charge from anions to cations, so they compare only between sites with like neighbours, and to about 0.03 electron. In our tests an imbalance of under 0.2 electron followed the gradient poorly.", "At Gd1, Gd2 and W, a coarser mesh of k-points may change the gradient by up to a quarter, or by 0.04 × 10²¹ V/m² where it is small.", "Where the asymmetry is near 1, Vzz's sign and axis say little."]}, "run_times": {"this_property": ["r²SCAN single point with electric field gradients, 2 runs (44 atoms, spin-polarised): 89 s (108 k-points) and 2.4 min (176 k-points) on 16 vCPUs (AMD EPYC).", "r²SCAN single point (44 atoms, 216 k-points, spin-polarised): 3.0 min on 16 vCPUs (AMD EPYC).", "Together these used 1.8 vCPU-hours."]}}